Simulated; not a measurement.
{"formula": "ZrCl3", "space_group": "P6_3/mcm", "property": "relaxed structure and ground state", "method": {"name": "optB86b-vdW", "program": "VASP 6.6.1", "in_general": "The crystal is relaxed with density functional theory in VASP, a plane-wave PAW code, using optB86b-vdW, a nonlocal van der Waals functional, with spin. DFT starts from a learned potential's guess (PET-MAD or PET-OMat) where that lies near the starting structure, and from the starting structure too where the guess goes far. A few collinear magnetic orders are tried wherever a moment survives, and the relaxation keeps the starting symmetry unless such an order lowers it. All this is at 0 K, for perfectly ordered crystals, without zero-point energy, spin–orbit coupling or a Hubbard U. VASP gives the energies, forces and stresses, and our own optimiser moves the atoms and the cell, with the stress corrected for the finite cutoff.", "caveats": ["This is the usual hexagonal ZrCl₃. We have no sound measured structure of a monoclinic one."]}, "values": {"volume_Å3_per_atom": 26.24, "density_g_per_cm3": 3.13, "formation_energy_eV_per_atom": -1.975, "band_gap_eV": 0.0, "magnetic_order": "none"}, "structure": {"cell": {"a": 6.345, "c": 6.021}, "sites": [["Zr", "2b", 0, 0, 0], ["Cl", "6g", 0.3236, 0, 0.25]], "relaxed_in": "optB86b-vdW", "starting_structure": "a calculated one from the Materials Project", "before_relaxation": {"space_group": "P6_3/mcm", "cell": {"a": 6.536, "c": 6.049}, "sites": [["Zr", "2b", 0, 0, 0], ["Cl", "6g", 0.3141, 0, 0.25]]}}, "notes_on_the_results": {"notes": ["Relaxed ZrCl₃: space group P6_3/mcm, 8 atoms in the primitive cell, 26.24 Å³ per atom, 3.13 g/cm³", "Neighbours: Zr has 6 Cl at 2.55 Å and 2 Zr at 3.01 Å [ZrCl₆ octahedron]. Cl has 2 Zr at 2.55 Å (72° apart).", "The strongest bonds, judged by their lengths, form chains, and the shortest contact between those is Cl–Cl at 3.72 Å.", "Formation energy: −1.975 eV per atom, from hcp Zr (space group P6_3/mmc) and Cl₂ molecules.", "Magnetism: no moments. No lower state came from starting with parallel or opposed spins.", "Band gap (optB86b-vdW): none, so it is a metal. The density of states at the Fermi level, averaged over about 0.1 eV, is 0.36 per eV per atom."]}, "run_times": {"this_calculation": ["VASP, optB86b-vdW single point, 6 runs (8 atoms): from 15 s (80 k-points, light settings) to 54 s (6×6×6 k-mesh) on 16 vCPUs, summing to 3.2 min.", "VASP, optB86b-vdW single point, 4 runs (16 atoms, spin-polarised, light settings): from 64 s (48 k-points) to 1.7 min (40 k-points) on 32 vCPUs, summing to 5.6 min.", "The learned potential PET-OMat, finite-difference Hessian to precondition DFT's relaxation, 3 runs (8 atoms): 8 to 10 s each on 4 vCPUs (AMD EPYC), summing to 27 s.", "VASP, optB86b-vdW relaxation, 3 runs (8 atoms): from 76 s (5×5×5 k-mesh, 3 steps) to 7.0 min (4×4×4 k-mesh, 5 steps) on 16 vCPUs, summing to 11 min.", "VASP, optB86b-vdW single point with band energies (8 atoms, 5×5×5 k-mesh, bands at 309 k-points): 2.8 min on 16 vCPUs (AMD EPYC).", "Together these used 7.4 vCPU-hours."]}}